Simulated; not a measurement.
{"formula": "ZnAl2O4", "space_group": "Fd-3m", "property": "the elastic constants, and the bulk, shear and Young's moduli", "method": {"name": "small strains, starting from the crystal as relaxed in vdW-DF-cx", "program": "VASP 6.6.1", "run_in": "vdW-DF-cx", "as_run": ["VASP strained the relaxed crystal, in vdW-DF-cx."], "in_general": "The cell is strained slightly along each independent direction, its atoms are relaxed, and the elastic constants are read from the stresses, in the ground state's own method and magnetic order. The moduli are Hill's means for a dense polycrystal at 0 K. They say how a perfect crystal gives at first, and nothing of when it yields or breaks. Our DFT code, VASP or ABINIT gives the forces and stresses, and our own scripts fit the constants to them. Outside our DFT code they also relax the atoms, and they correct VASP's stress for its cutoff."}, "notes": ["VASP strained the relaxed crystal, in vdW-DF-cx."], "structure": {"origin_choice": 2, "cell": {"a": 8.111}, "sites": [["Zn", "8a", 0.125, 0.125, 0.125], ["Al", "16d", 0.5, 0.5, 0.5], ["O", "32e", 0.2639, 0.2639, 0.2639]], "relaxed_in": "vdW-DF-cx", "starting_structure": "a measured one from the Crystallography Open Database"}, "values": {"bulk_modulus_in_GPa": 200, "shear_modulus_in_GPa": 103, "Young's_modulus_in_GPa": 264}, "notes_on_the_results": {"notes": ["Elastic constants in GPa (atoms relaxed under strains of about 1%): C₁₁ = 287, C₁₂ = 156, C₄₄ = 139.", "A polycrystal, by Hill's mean: bulk modulus 200 GPa, shear modulus 103 GPa, Young's modulus 264 GPa, Poisson's ratio 0.28."]}, "run_times": {"this_calculation": ["The learned potential PET-OMat, finite-difference Hessian to precondition DFT's relaxation, 3 runs (14 atoms): 9 to 11 s each on 4 vCPUs (Intel Xeon), summing to 31 s.", "VASP, vdW-DF-cx relaxation in a fixed cell for the elastic constants, 3 runs (14 atoms, 5×5×5 k-mesh): from 42 s (1 step) to 2.5 min (3 steps) on 16 vCPUs, summing to 5.4 min.", "Together these used 88 vCPU-minutes."]}}